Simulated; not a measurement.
{"formula": "ZrCu2", "space_group": "P6/mmm", "property": "plasma frequency and Fermi velocity", "method": {"name": "r²SCAN", "program": "The DFT code and BoltzTraP2 26.3.1", "known_error": "In our tests on 28 metals, its plasma frequencies missed the measured ones by 13% in the median and were mostly too high, most of all in the magnets Fe and FeSn, at 1.7 and 2.6 times the measured."}, "notes": ["BoltzTraP2 interpolated the bands from 360 irreducible k-points. The sums over the Fermi surface are at 300 K, without spin–orbit coupling. The plasma frequency is Drude's, unscreened. All electrons are taken to have one mean free path λ, which isn't calculated. Correlations that make electrons heavier are left out."], "structure": {"cell": {"a": 4.262, "c": 2.885}, "sites": [["Zr", "1a", 0, 0, 0], ["Cu", "2d", "1/3", "2/3", 0.5]], "relaxed_in": "r²SCAN", "starting_structure": "a calculated one from the Alexandria database"}, "values": {"plasma_frequency_eV": 4.36, "rms_fermi_velocity_1e5_m_per_s": 5.11, "resistivity_times_mean_free_path_1e-16_ohm_m2": 13.9, "lowest_plasma_frequency_eV": 4.17, "highest_plasma_frequency_eV": 4.71, "resistivity_times_mean_free_path_along_best_axis_1e-16_ohm_m2": 12.0, "resistivity_times_mean_free_path_along_worst_axis_1e-16_ohm_m2": 15.1}, "ground_state": {"method": "r²SCAN", "program": "dft", "energy_above_hull_meV_per_atom": 22, "magnetic_order": "none"}, "notes_on_the_results": {"notes": ["The plasma frequency is 4.17 eV in the ab plane and 4.71 along c, with a root mean square of 4.36. On their own k-mesh, these sums have 0.42 states per eV and atom at the Fermi level.", "The resistivity times λ is 15.1 × 10⁻¹⁶ Ω m² in the ab plane and 12.0 along c, with a harmonic mean of 13.9."]}, "run_times": {"this_property": ["r²SCAN single point with band energies, 3 runs (3 atoms, 1,134 k-points): from 8 s (bands at 144 k-points) to 10 s (bands at 320 k-points) on 4 vCPUs (AMD EPYC), summing to 26 s.", "BoltzTraP2, band interpolation and Boltzmann transport, 2 runs (3 atoms, 4 bands): 11 s (360 irreducible k-points) and 12 s (144 irreducible k-points) on 4 vCPUs (AMD EPYC).", "Together these used 3.3 vCPU-minutes."]}}